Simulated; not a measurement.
{"formula": "SrRhPtGa2", "space_group": "I-4m2", "property": "relaxed structure and formation energy", "method": {"name": "r²SCAN", "program": "our DFT code", "known_error": "On alloys and other crystals with few anions or none in our tests, it missed measured formation enthalpies by 0.05 eV per atom and volumes by 1.5% on average. Its competing phases and elements may have used any of our builds. Put on one zero, their energies agreed within 0.13 meV per atom in nine of ten, but about one magnetic run in fifty ended in another state."}, "notes": ["A learned potential took the relaxation's first steps, and DFT finished it. No distortion of lower symmetry was looked for, except any that an order of spins or orbitals brings, so the crystal may be unstable against one.", "The values with spin–orbit coupling rest on a further run, with no atom moved. All the others leave it out. In our tests on six compounds, our DFT code and VASP differed by 0.01 eV per atom on average in the coupling's effect on the formation energy.", "The hull is built from a list of measured and predicted phases of these elements, in the same method. Most of those were relaxed by a learned potential and then loosely by DFT, which in a few left the potential's cell as it was.", "In our tests the cohesive energies of 22 transition metals missed by 0.4 eV per atom on average, and a compound carries its elements' errors in proportion.", "The states at the Fermi level are averaged over about 0.1 eV.", "The formation energy is relative to fcc Sr (ferromagnetic in r²SCAN, unlike the real metal; the moments lower that metal by about 8 meV per Sr atom), fcc Rh, fcc Pt and α-Ga.", "Our list of phases has no other structure of this formula, so none was compared."], "values": {"formation_energy_eV_per_atom": -0.836, "energy_above_hull_meV_per_atom": 32, "cohesive_energy_eV_per_atom": 4.56, "band_gap_eV": 0.0, "states_at_fermi_level_per_eV_per_atom": 0.37, "unenhanced_sommerfeld_coefficient_mJ_per_K2_per_mol_of_atoms": 0.87, "density_g_per_cm3": 9.0, "volume_Å3_per_atom": 19.38, "magnetic_order": "none", "formation_energy_with_spin_orbit_eV_per_atom": -0.824, "band_gap_with_spin_orbit_eV": 0.0, "states_at_fermi_level_with_spin_orbit_per_eV_per_atom": 0.38, "dimensions_of_bonding": 3, "is_polar": false, "nearest_neighbours_Å": {"Pt–Ga": 2.49, "Rh–Ga": 2.49, "Sr–Ga": 3.31}, "neighbours": {"Sr": "8 Ga at 3.31 Å, 4 Rh at 3.42 Å and 4 Pt at 3.42 Å", "Rh": "4 Ga at 2.49 Å, 4 Pt at 3.01 Å and 4 Sr at 3.42 Å [distorted cuboctahedron]", "Pt": "4 Ga at 2.49 Å, 4 Rh at 3.01 Å and 4 Sr at 3.42 Å [distorted cuboctahedron]", "Ga": "2 Rh at 2.49 Å, 2 Pt at 2.49 Å, 1 Ga at 2.78 Å and 4 Sr at 3.31 Å"}, "lowest_mixture_of_other_formulas": [{"formula": "Sr2RhPt3Ga4", "space_group": "P-4m2", "share_of_atoms": 0.667, "formation_energy_eV_per_atom": -0.918, "structure_is_from": "Alexandria"}, {"formula": "SrRh2Ga2", "space_group": "Fddd", "share_of_atoms": 0.333, "formation_energy_eV_per_atom": -0.768, "structure_is_from": "the Materials Project"}], "energy_above_that_mixture_meV_per_atom": 32}, "structure": {"cell": {"a": 4.251, "c": 10.72}, "sites": [["Sr", "2a", 0, 0, 0], ["Rh", "2c", 0, 0.5, 0.25], ["Pt", "2d", 0, 0.5, 0.75], ["Ga", "4e", 0, 0, 0.3704]], "relaxed_in": "r²SCAN", "before_relaxation": {"source": "a calculated one from the Alexandria database", "space_group": "I-4m2", "cell": {"a": 4.283, "c": 10.79}, "sites": [["Sr", "2a", 0, 0, 0], ["Rh", "2c", 0, 0.5, 0.25], ["Pt", "2d", 0, 0.5, 0.75], ["Ga", "4e", 0, 0, 0.3724]]}}, "notes_on_the_results": {"notes": ["No lower state came from starting with parallel or opposed spins."]}, "run_times": {"relaxation_and_ground_state": ["The learned potential PET-MAD, first guess at the structure, which DFT may not use (5 atoms): 9 s on 4 vCPUs (Intel Xeon).", "Our DFT code, r²SCAN single point, 10 runs: from 5 s (5 atoms, 128 k-points, spin-polarised) to 26 s (10 atoms, 200 k-points, spin-polarised, light settings) on 4 vCPUs (AMD EPYC), summing to 96 s.", "Our DFT code, r²SCAN single point (10 atoms, 256 k-points, spin-polarised, light settings): 19 s on 16 vCPUs (Intel Xeon).", "Our DFT code, r²SCAN relaxation, 2 runs (5 atoms): 12 s (400 k-points, 6 steps) and 13 s (864 k-points, 4 steps) on 4 vCPUs (AMD EPYC).", "Our DFT code, r²SCAN single point with band energies (5 atoms, 512 k-points, bands at 187 k-points): 15 s on 4 vCPUs (AMD EPYC).", "Our DFT code, r²SCAN single point with density of states (5 atoms, 243 k-points, 1,944-point k-mesh for the density of states): 14 s on 4 vCPUs (AMD EPYC).", "Our DFT code, r²SCAN+SOC single point with density of states (5 atoms, 243 k-points, 1,944-point k-mesh for the density of states): 9 s on 16 vCPUs (AMD EPYC).", "Together these used 18 vCPU-minutes."]}}